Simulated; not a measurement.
{"formula": "CrCo2ZnC", "space_group": "P4/mmm", "property": "electric field gradients and quadrupole couplings", "method": {"name": "r²SCAN", "program": "dft", "known_error": "In our tests on 74 crystals, none a known magnet or with a U, 83 quadrupole couplings lay typically 10% from the measured ones, but small ones can be far off, and in four salts with nearly degenerate d orbitals Fe's Mössbauer splittings were mostly 1.6 to 3 times too large."}, "notes": ["The gradients are for atoms at rest. Vzz is the tensor's principal value of largest size. A coupling is the size of eQVzz/h, for the isotope's tabulated quadrupole moment Q (Stone, IAEA, INDC(NDS)-0833, 2021).", "The gradients are those of the magnetic state, whose order, uneven filling of the orbitals or slight distortion can give a site a gradient or an asymmetry that the structure's symmetry forbids. Where it makes a site's atoms differ, the largest is given. An NQR line leaves out the hyperfine field of that order, which would split it.", "The remaining notes are on the crystal's structure and ground state.", "r²SCAN puts the magnetic metals Cr, Fe and Co too low in energy beside many of their compounds, so one that has been made can seem unstable, most of all where that element is among its competing phases.", "r²SCAN can give a metal moments that are too large, or that the real one lacks, and can choose the wrong order."], "caution": "Some of these results are doubtful; see the notes after them.", "values": {"sites": {"Cr": {"Vzz_1e21_V_per_m2": -8.19, "asymmetry": 0.0, "isotope": "53Cr", "quadrupole_coupling_size_MHz": 29.7, "highest_NQR_line_MHz": 14.9}, "Co": {"Vzz_1e21_V_per_m2": -5.86, "asymmetry": 0.3, "Vzz_axis": "at right angles to c (towards a neighbouring C)", "isotope": "59Co", "quadrupole_coupling_size_MHz": 59.5, "highest_NQR_line_MHz": 12.6}, "Zn": {"Vzz_1e21_V_per_m2": 1.37, "asymmetry": 0.0, "isotope": "67Zn", "quadrupole_coupling_size_MHz": 4.05, "highest_NQR_line_MHz": 1.22}, "C": {"Vzz_1e21_V_per_m2": -0.67, "asymmetry": 0.0}}}, "structure": {"cell": {"a": 3.764, "c": 3.853}, "sites": [["Cr", "1a", 0, 0, 0], ["Co", "2e", 0, 0.5, 0.5], ["Zn", "1c", 0.5, 0.5, 0], ["C", "1b", 0, 0, 0.5]], "relaxed_in": "r²SCAN", "starting_structure": "a calculated one from the Alexandria database"}, "ground_state": {"method": "r²SCAN", "program": "dft", "energy_above_hull_meV_per_atom": 111, "magnetic_order": "ferromagnetic"}, "notes_on_the_results": {"notes": ["By Löwdin's projections, Co's d orbitals hold 7.84 electrons, and dxy + dx²−y² − (dxz + dyz)/2 − dz² is +0.24, with z along the axis of Vzz. These counts move charge from anions to cations, so they compare only between sites with like neighbours, and to about 0.03 electron. A positive imbalance makes Vzz more positive, but uneven p orbitals, which aren't counted, often outweigh it.", "At Cr, Zn and C, a coarser mesh of k-points may change the gradient by up to a quarter, or by 0.04 × 10²¹ V/m² where it is small."]}, "run_times": {"this_property": ["r²SCAN single point with electric field gradients (5 atoms, 7,168 k-points, spin-polarised): 44 s on 16 vCPUs (Intel Xeon).", "r²SCAN single point with electric field gradients (5 atoms, 3,380 k-points, spin-polarised): 1.8 min on 4 vCPUs (Intel Xeon).", "r²SCAN single point (5 atoms, 1,600 k-points, spin-polarised): 95 s on 4 vCPUs (Intel Xeon).", "Together these used 25 vCPU-minutes."]}}